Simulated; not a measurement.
{"what": "Modifying a surface, as before an etch: OH replaced by F, on a rearranged form of hydroxylated α-Al₂O₃(1-102), with terminal OH and bridging OH", "coverage": "6 exchanges in the cell, which is 4.9 per nm², or 6/5 for each (1×1) cell of the unreconstructed face", "series": "The coverage changes, through 1, 2, 4 and 6 in the cell.", "method": "Plane-wave PAW DFT in our DFT code, with a smooth cutoff centred on 570 eV, a Γ-centred 2×2 mesh, a dipole correction, and Gaussian smearing of 0.02 eV, extrapolated to zero. Slabs and gases were relaxed in r²SCAN+rVV10. RPBE, rev-vdW-DF2 and HSE06 are single points on the r²SCAN+rVV10 structures and lattice, and of those only rev-vdW-DF2 has dispersion. The cell keeps the untreated lattice, so a modified layer can be strained. Energies have no zero-point, thermal or spin–orbit terms, and none is a barrier. Each slab's energy had a search for lower electronic states, spin-polarised ones included (a lighter one in HSE06). Each gas is the lowest of a few shapes, in each functional's own lowest spin, which needn't be the measured ground state.", "starting_surface": "Al₆₀H₂₀O₁₀₀, over 121.7 Å². The slab was cut from the bulk crystal, with 3 layers of five planes, of which the lowest is held. Water was split on it, at places that were sought with the learned potential PET-MAD and ranked in r²SCAN+rVV10. Its back has the same ending, which is held too. All that, and any count in its name, describes the surface as it was first made. A further search with nothing added, on learned potentials and then in DFT, found a rearranged form, which is the start here. Its energy against the first, in eV a cell, is -0.35 in r²SCAN+rVV10, +0.01 in RPBE and -0.27 in rev-vdW-DF2. Back bonds broken: none. New ones: none. It has 4 fewer OH and 2 more H₂O. A real surface needn't have this form.", "search": "Basin hopping with short anneals, on the learned potentials PET-MAD-XS and PET-MAD-S (1.6), which have no spin, tried 6,777 structures, with the added atoms on the surface, in its bonds and beneath it. The lowest from a search that began on the surface as it was first made was a start and a candidate too. The lowest structures with other added elements were also tried here, first on a learned potential. The surface's own atoms could move, but none was added or lost beyond the exchange, which fixes only the net composition. A structure didn't count if a molecule had come off (but for a hydride that hydrogen bonds hold), if two like added atoms had bonded, if one lay among the held atoms, or if it stood over 6 Å above the starting top. DFT calculated 18 of them and relaxed 16, with PET-MAD-S choosing the optimiser's steps. The lowest in this cell needn't be the real surface's form, nor one that it can reach.", "known_errors": "This surface's values haven't been checked against measurements. On elemental metals, r²SCAN+rVV10 overbound 14 measured adatoms by a mean 12% of their bonds (0.41 eV), and RPBE erred by 5%. Against nine measured enthalpies of reactions among main-group gases, the bare electronic energies were off by a mean 2% (0.16 eV) in r²SCAN+rVV10, 8% in RPBE, 5% in rev-vdW-DF2 and 2% in HSE06. Against four of tungsten's fluorides, which also lack spin–orbit coupling, r²SCAN+rVV10 overbound by a mean 7% (0.9 eV). Removal energies haven't been checked against measurements, and aren't etch rates. They can jump by several eV between coverages, with how well the hole heals. Of about 1,600 whose remaining atoms another calculation also reached, a fifth were over 10% lower with the rest in its lowest known form. RPBE's removal energies can be far below the others'. In one test each on Si, TiN and HfO₂, relaxing the slabs in RPBE at its own volume raised them by 1, 5 and 19% (up to 0.65 eV), which closed under a fifth of that difference. A second search, twice as hard and from another seed, ended over 0.05 eV a cell above or below the first in 3 of 78 plain overlayers, and in 33 of 76 rebuilt layers. Those 33 differed by a median 3% of the mean reaction energy (0.04 eV), and four by over 10%. On the same structures and one k-point, VASP differed from our DFT code by a mean 0.7% in both 173 reaction energies (0.01 eV) and 100 removal energies (0.03 eV).", "lowest_structure_in_r²SCAN+rVV10": "The added atoms lie on the surface, and break none of its back bonds. The starting surface had 2 H₂O more.", "reaction_energies_eV (negative is downhill)": [{"reaction": "OH(surface) + HF(g) → F(surface) + H₂O(g)", "mean_from_the_starting_surface": {"r²SCAN+rVV10": -0.35, "RPBE": -0.49, "rev-vdW-DF2": -0.33, "HSE06": -0.39}, "methods_on_its_sign": "they agree", "mean_from_4_to_6_in_the_cell": {"r²SCAN+rVV10": -0.07, "RPBE": -0.27, "rev-vdW-DF2": -0.08, "HSE06": -0.11}}, {"reaction": "OH(surface) + 1/2 F₂(g) → F(surface) + 1/2 O₂(g) + 1/2 H₂(g)", "mean_from_the_starting_surface": {"r²SCAN+rVV10": -0.68, "RPBE": -0.82, "rev-vdW-DF2": -0.61, "HSE06": -0.68}, "methods_on_its_sign": "they agree"}], "taking_off_an_atom": {"about": "The energy to take one atom of the surface into the gas, alone or with ligands from within 5 Å. PET-MAD-S ranked up to 12 unlike atoms that have enough within that reach, mostly with only their own and the nearest others, and DFT relaxed what the easiest of those left behind. That had no further search, so each value is an upper bound on its reaction's energy in this cell. A lone atom was taken from a modified site. Bonds and moves are net changes, since a like atom can drop into the hole. Only these products were tried.", "from_this_surface": [{"leaves_as": "AlF₃(g)", "its_unpaired_electrons_in_r²SCAN+rVV10": 0, "energy_eV": {"r²SCAN+rVV10": 6.12, "RPBE": 4.42, "rev-vdW-DF2": 5.57, "HSE06": 5.34}, "methods_on_the_sign": "they agree", "bonds_cut": {"Al–O": 5, "Al–F": 3}, "net_bonds_gained_by_the_rest": {"Al–O": -1}, "its_ligands": "It had none of its 3 ligands, and took 3 from other atoms.", "atoms_tried": 12, "largest_move_of_the_rest_Å": 1.68}]}, "the_modified_layer": {"about": "All in r²SCAN+rVV10, as means over each group. For the surface's own atoms, two numbers are the values before and after the modification. Bonds are judged by distance. A back bond joins two of the starting surface's atoms, other than H and terminal groups, and counts as broken once it's 25% longer or another atom has gone into it. ICOHP (more negative for a stronger covalent bond, and not a bond energy) and the bond order ICOBI come from our DFT code's own, still provisional projection, and compare only between bonds of the same elements. Bader's charges are left out where their basins are in doubt. Löwdin's depend on the projection, and show only trends.", "added_atoms": [{"atoms": "5 F, bonded to 1 Al", "height_over_those_Å": 1.48, "Bader_charge_e": -0.88, "Löwdin_charge_e": -0.54, "F–Al": {"length_Å": 1.701, "ICOHP_eV": -7.19, "ICOBI": 0.54}}, {"atoms": "1 F, bonded to 3 Al", "height_over_those_Å": 0.84, "Bader_charge_e": -0.92, "Löwdin_charge_e": -0.42, "F–Al": {"length_Å": 1.973, "range_Å": [1.86, 2.09], "ICOHP_eV": -3.6, "ICOBI": 0.26}}], "lowest_and_highest_added_atom_over_the_starting_top_Å": [-2.12, -0.71], "mean_distance_to_the_nearest_like_added_atom_Å": {"F": 3.78}, "the_surface's_atoms": [{"atoms": "6 Al, bonded to 1 F of the added atoms", "rise_Å": 0.1, "Bader_charge_e": [2.59, 2.6], "change_of_Löwdin_charge_e": 0.05, "back_bonds_an_atom": {"before": 5.2, "kept": 4.8, "lost_in_the_exchange": 0.3}, "kept_back_bonds": {"to": "O", "length_Å": [1.904, 1.939], "ICOHP_eV": [-4.75, -4.42], "ICOBI": [0.419, 0.39]}}, {"atoms": "1 Al, bonded to 2 F of the added atoms", "rise_Å": -0.01, "Bader_charge_e": [2.6, 2.62], "change_of_Löwdin_charge_e": 0.12, "back_bonds_an_atom": {"before": 5.0, "kept": 4.0, "lost_in_the_exchange": 1.0}, "kept_back_bonds": {"to": "O", "length_Å": [1.962, 1.967], "ICOHP_eV": [-4.25, -4.13], "ICOBI": [0.372, 0.365]}}], "broken_back_bonds_in_the_cell": 0}, "levels_eV": {"about": "The edges are the highest filled and lowest empty levels on the mesh, from the vacuum over the top face. The whole slab's are often states of its untreated back, so the upper half's take only levels with a third or more of their weight above about the starting slab's middle, and can jump by 1 eV or more as a level crosses that share. They are a thin slab's, which may be surface states, and aren't the bulk's ionisation energy or electron affinity.", "edges": {"r²SCAN+rVV10": {"before": {"whole_slab": [-6.41, -1.4], "upper_half": [-6.41, -1.4]}, "after": {"whole_slab": [-8.35, -3.17], "upper_half": [-8.35, -2.67]}}, "HSE06": {"before": {"whole_slab": [-7.22, -1.23], "upper_half": [-7.22, -1.23]}, "after": {"whole_slab": [-9.22, -3.06], "upper_half": [-9.22, -2.44]}}}, "rise_of_the_vacuum_level_over_the_held_atoms'_potential": {"r²SCAN+rVV10": 1.86, "RPBE": 1.81, "rev-vdW-DF2": 1.81, "HSE06": 1.91}}, "other_structures": {"others_that_r²SCAN+rVV10_relaxed_to_within_0.01_to_0.2_eV_a_cell": 5, "some_with_other_sites_or_bonds (which needn't be the next lowest)": [{"r²SCAN+rVV10_energy_above_this_one_eV_a_cell": 0.11, "added_atoms": "4 F bonded to 1 Al; 2 F bonded to 3 Al. Broken bonds of the surface's own: 0."}]}, "structure": {"about": "Relaxed in r²SCAN+rVV10, in Cartesian Å, and without its 115 deepest atoms.", "cell": [[10.798, 0.0, 0.0], [0.674, 11.272, 0.0], [0.0, 0.0, 33.0]], "added": ["F 10.13 0.29 14.58", "F 8.20 7.10 14.45", "F 4.02 9.37 14.45", "F 1.59 4.86 14.45", "F 5.80 2.62 14.44", "F 8.27 2.10 13.17"], "others": ["H 6.92 8.18 13.90", "H 4.49 3.67 13.90", "H 11.11 5.91 13.90", "H 2.74 10.43 13.89", "O 6.58 8.82 13.23", "O 4.15 4.31 13.23", "O 10.76 6.55 13.22", "O 2.40 11.06 13.21", "O 8.81 4.67 13.11", "O 4.63 6.95 13.11", "O 11.25 9.20 13.10", "O 2.20 2.44 13.10", "O 6.38 0.20 13.10", "Al 11.29 11.06 13.07", "Al 8.88 6.54 12.98", "Al 2.26 4.29 12.98", "Al 4.69 8.80 12.98", "Al 6.41 2.03 12.97", "Al 7.99 10.04 12.69", "Al 1.38 7.77 12.68", "Al 5.56 5.52 12.67", "Al 3.13 1.00 12.67", "Al 9.77 3.27 12.67", "O 10.51 1.59 12.21", "O 8.80 8.35 12.18", "O 2.18 6.09 12.18", "O 9.55 10.84 12.17", "O 4.61 10.60 12.17", "O 6.36 3.83 12.17", "O 7.12 6.31 12.14", "O 2.93 8.57 12.13", "O 0.51 4.07 12.13", "O 4.68 1.81 12.13", "Al 10.33 9.18 11.44", "Al 1.27 2.40 11.44", "Al 3.71 6.91 11.44", "Al 7.89 4.65 11.44", "Al 5.46 0.14 11.43", "Al 7.00 8.00 11.37", "Al 2.79 10.25 11.37", "Al 0.38 5.75 11.36", "Al 4.56 3.49 11.36", "Al 8.76 1.22 11.34", "O 9.38 5.89 11.03", "O 5.20 8.15 11.02", "O 6.96 1.38 11.02", "O 2.77 3.64 11.02", "O 7.19 9.92 11.01", "O 1.00 10.40 11.01", "O 0.57 7.66 11.01", "O 8.94 3.15 11.01", "O 4.75 5.41 11.01", "O 2.31 0.90 11.00"]}, "run_times": ["r²SCAN+rVV10 relaxation of the starting surface in our DFT code, with other functionals' single points, 2 runs (180 atoms): 586 to 1,087 s each on 16 vCPUs (AMD EPYC, AMD EPYC 9755).", "r²SCAN+rVV10 relaxations of a gas in our DFT code, with other functionals' single points, 6 runs (2 to 4 atoms): 29 to 1,851 s each on 8 vCPUs (AMD EPYC).", "relaxations with the treatment undone, on the learned potential PET-MAD-S (1.6): 643 s on 16 vCPUs (AMD EPYC 9755).", "HSE06 single points in our DFT code, from r²SCAN+rVV10's states, 2 runs (174 to 180 atoms): 42 to 71 s each on one H100.", "basin hopping on the learned potentials PET-MAD-XS and PET-MAD-S (1.6), 3 runs (174 atoms): 2,775 to 4,516 s each on 16 vCPUs (AMD EPYC, Intel Xeon).", "r²SCAN+rVV10 relaxations of a coverage's candidates in our DFT code, with other functionals' single points (174 atoms): 4,164 s on 16 vCPUs (AMD EPYC 9755).", "relaxations with a learned potential, and not DFT (174 atoms): 2 s on one shared H100.", "r²SCAN+rVV10 relaxations of the surfaces that products leave behind, in our DFT code, with other functionals' single points (170 atoms): 1,429 s on 16 vCPUs (AMD EPYC 9755)."]}